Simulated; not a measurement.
{"formula": "As2S3", "space_group": "P2_1/c", "property": "point defect", "of": {"defect": "F on S's site", "site": ["S", "4e", 0.0569, 0.7061, 0.1224]}, "method": {"name": "DD-RSH-CAM supercell at one k-point, with the atoms held where r²SCAN+rVV10 left them after a search in PBEsol, and corrected for its size", "program": "VASP 6.6.1, with our DFT code for the band gap and the permittivities, and pydefect 0.10.1 for the correction", "known_error": "Seventeen donors' levels were 0.19 eV from measured ones on average, but the six deeper than 0.1 eV were 0.4 off and the worst 1.7."}, "notes": ["Only the nearest neighbours are listed, so longer bonds may be left out.", "The remaining notes are on the crystal's structure and ground state.", "The gap in r²SCAN+rVV10 is typically 20 to 30% too narrow, by our tests."], "caution": "Some of these results are doubtful; see the notes after them.", "values": {"host_band_gap_eV": 3.03, "stable_charges": [1, 0, -1], "transition_levels": [{"charges": "+1/0", "above_valence_band_eV": 1.51, "below_conduction_band_eV": 1.52}, {"charges": "0/-1", "above_valence_band_eV": 2.28, "below_conduction_band_eV": 0.75}]}, "structure": {"cell": {"a": 4.28, "b": 9.634, "c": 12.196, "beta": 110.07}, "sites": [["As", "4e", 0.0992, 0.3075, 0.2342], ["As", "4e", 0.3762, 0.179, 0.0129], ["S", "4e", 0.0569, 0.7061, 0.1224], ["S", "4e", 0.1672, 0.1028, 0.1517], ["S", "4e", 0.3865, 0.6222, 0.9007]], "relaxed_in": "r²SCAN+rVV10", "starting_structure": "a measured one from the Crystallography Open Database"}, "ground_state": {"method": "r²SCAN+rVV10", "program": "our DFT code", "energy_above_hull_meV_per_atom": 0, "magnetic_order": "none"}, "notes_on_the_results": {"notes": ["Charges from +1 to −1 were calculated, in a supercell of 60 atoms whose images lie 9.6 Å apart. There, at one mean-value k-point, away from Γ, VASP relaxed eleven defect structures with PBEsol, and then, with r²SCAN+rVV10, the best at each charge that the defect held. A relaxation stops, often at its first step in the second functional, once it is predicted to gain under 4 meV more in the first or 8 meV in the second, and that gain is counted. One that runs out of steps may have up to 50 meV left. The size correction (after Kumagai and Oba) uses a static permittivity of 5.7 to 12.7 by axis. Of three sites it is on the one that is lowest at a charge of +1, by 0.24 and 0.32 eV in PBEsol. Its other charges were started only there, and on another site its levels may differ.", "VASP then ran DD-RSH-CAM on three of the defect's structures and on the perfect cell, with the atoms held. Those are the states that were stable in r²SCAN or might become so, and the hybrid hasn't tested any other charge. The valence-band top is the perfect cell's highest level, moved by r²SCAN's step from its k-point to the true top, and the gap of 3.0 eV is DD-RSH-CAM's by our DFT code. DD-RSH-CAM's share of exact exchange falls from 100% at short range to 14% at long range, which is the inverse of the crystal's electronic permittivity, and is half way between at 0.4 Å.", "As the Fermi level rises through the gap, the defect's charge goes from +1 to 0, then −1. (+1/0) lies 1.51 eV above the valence-band top and 1.52 eV below the conduction-band bottom. (0/−1) lies 2.28 eV above the valence-band top and 0.75 eV below the conduction-band bottom.", "Counting from the valence-band top, the study from r²SCAN+rVV10's energies, in HSE06's gap of 2.7 eV, has (+1/0) at 1.30 eV; (0/−1) at 1.92 eV. That puts (+1/0) 1.42 eV and (0/−1) 0.80 eV below HSE06's conduction-band bottom.", "At a charge of +1, it has 1 As at 1.81 Å, where S had 2 As at 2.30 Å, and lies 0.6 Å off the site. At a charge of 0, with one unpaired electron and 67% of the atoms' spin on one As, it has 1 As at 1.79 Å, where S had 2 As at 2.30 Å, and lies 1.0 Å off the site. At a charge of −1, it has 1 As at 1.79 Å, where S had 2 As at 2.30 Å, and lies 1.2 Å off the site.", "At a charge of +1, DD-RSH-CAM leaves a force of 1.1 eV/Å, net of any in the perfect cell, on an atom, so that state might gain up to some tenths of an eV by relaxing."]}, "run_times": {"this_property": ["Our DFT code, r²SCAN DFPT permittivity and Born charges with their ground state (20 atoms, 45 k-points, 45-point k-mesh for the density and further k-points of its own for the field's response): 67 s on 16 vCPUs (AMD EPYC).", "Our DFT code, RPA@r²SCAN dielectric matrix at one q-point with its ground state (20 atoms, 2 k-points, 1,970 empty bands, 150 eV screening cutoff): 2.2 min on 16 vCPUs (Intel Xeon).", "Our DFT code, DD-RSH-CAM single point (20 atoms, 24 k-points): 3.2 min on 16 vCPUs (AMD EPYC).", "Our DFT code, DD-RSH-CAM's screened stand-in single point with band energies (20 atoms, 24 k-points, bands at 1 k-point): 3.7 min on 16 vCPUs (AMD EPYC).", "Our DFT code, r²SCAN single point (20 atoms, 20 k-points): 9 s on 4 vCPUs (AMD EPYC).", "Our DFT code, r²SCAN single point (20 atoms, 84 k-points): 10 s on 16 vCPUs (AMD EPYC).", "Our DFT code, r²SCAN single point with band energies, 4 runs (20 atoms): from 6 s (20 k-points, bands at 37 k-points) to 14 s (20 k-points, bands at 72 k-points) on 16 vCPUs (AMD EPYC), summing to 38 s.", "Our DFT code, HSE06 single point with band energies (20 atoms, 24 k-points, bands at 1 k-point): 3.0 min on 16 vCPUs (AMD EPYC).", "Our DFT code, r²SCAN DFPT Γ-point phonons, permittivity and Born charges with their ground state (20 atoms, 45 k-points, 45-point k-mesh for the density and further k-points of its own for the field's response): 2.1 min on 16 vCPUs (AMD EPYC).", "pydefect, finite-size charge corrections, 12 runs: 2 to 3 s each on 4 vCPUs, summing to 31 s.", "Its runs, timed or not, include those on the perfect crystal, and the semilocal search for the defect's structures."]}}